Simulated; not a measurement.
{"material": "AuSn on 4H-SiC(000-1)", "family": "contacts to silicon carbide", "design": {"semiconductor": "4H-SiC", "face": "(000-1)", "contact": "AuSn"}, "name": "AuSn on 4H-SiC(000-1)", "semiconductor": "4H-SiC", "semiconductor_face": "(000-1)", "contact": "AuSn", "contact_structure": "relaxed from COD 1510301", "contact_space_group": "P6_3/mmc", "spin": "none, so any magnetic order is left out", "terminating_element": null, "segregated_element": null, "method": "Periodic cells of alternating semiconductor and contact, each with two interfaces and its own orientation of the contact, which takes the strain. The learned potential PET-MAD chose each cell's endings and arrangement. Our DFT code then relaxed all but the semiconductor's middle in r²SCAN (PAW, 480 eV). A barrier joins r²SCAN's Fermi level to the bulk's HSE06 band edges through the electrostatic potential in that middle, with spin–orbit coupling in the valence edge. It is the named face's, and the interface energy is the mean of that face's and the opposite one's. The interface energy is against the bulk semiconductor and the strained contact, whose strain energy is the learned potential's, at the chemical potentials given, which are in the middle of any range that is left free, and against the pure element for any added atoms. That with no reservoir has each cell at the potentials that favour it least, of those that the two crystals allow. A relaxation has settled once its forces are under 0.12 eV/Å and the next step promises under 0.03 eV, or once they are under 0.35 eV/Å and two steps have gained under 0.03 eV.", "check_against_measurements": {"summary": "This method failed its comparison with measurements on such contacts. Against 8 published barriers of cleanly laid or reacted contacts on bare 6H-SiC, it was 0.39 eV off (root mean square), and 0.18 eV too high on average. Seven more, on oxygen-covered 3C-SiC, were 0.71 eV too low. Over all 15, the difference between two contacts was 0.51 eV off, which is worse than the 0.41 eV of predicting none, and had the right sign in only 12 of 23 pairs that differ by 0.2 eV or more. Most compounds, and interface energies, are unchecked. The calculated gaps are 0.11 to 0.14 eV under the measured ones in Hara's thesis (Kyoto University). So these values are this method's, and aren't known to be a real contact's.", "properties": {}}, "notes": ["on this polar face the barrier is rough, as the potential's slope in the semiconductor's middle is followed in a straight line to the face", "every interface is clean and at 0 K; the search lets the outer 3 to 4 Å of each crystal mix, which for a reactive metal can take up most or all of the contact, as that may be only 11 Å thick", "the search is short and can miss the lowest arrangement, and the barriers have no image lowering or band bending", "the k-mesh is shifted to leave out the zone's centre, so states at a band's very edge aren't sampled; a negative barrier means that the Fermi level lies in the band, and its size is rough", "VASP supplied the band edges' small steps from the k-mesh to the true extrema, and the spin–orbit shift", "the search could add or remove outer atoms, so the element that meets the contact needn't be the one that usually ends this face"], "caution": "Some of these results are doubtful; see the notes after them.", "electron_barrier_eV": 2.05, "hole_barrier_eV": 1.09, "hse06_band_gap_eV": 3.14, "interface_energy_J_per_m2": 1.6, "interface_energy_with_no_reservoir_J_per_m2": 1.79, "values_are": "means over the cells", "cells_without_a_result": 0, "barrier_standard_error_eV": 0.34, "barrier_standard_error_is": "from these cells' scatter", "chemical_potentials_against_the_elements_eV": {"Si": -0.36, "C": -0.36, "Au": -0.19, "Sn": -0.19}, "cells": [{"contact_face": "(0001)", "contact_strains_percent": [-6.6, -6.6], "area_angstrom2": 57.4, "formula": "C63Au20Si63Sn22", "electron_barrier_eV": 2.49, "hole_barrier_eV": 0.64, "interface_energy_J_per_m2": 1.48, "rough_electron_barrier_at_the_opposite_face_eV": 1.39, "k_mesh": [4, 4, 1], "largest_force_eV_per_angstrom": 0.08, "relaxation_settled": true, "thickest_mixed_layer_angstrom": 0.0, "contact_atoms": 42, "contact_atoms_over_3.6_angstrom_from_the_semiconductors": 28, "structure_from_the_learned_potential": {"lattice_angstrom": [[6.152, 5.327, 0.0], [-7.689, 2.664, 0.0], [2.384, -1.575, 39.726]], "species": ["Sn", "Sn", "Sn", "Sn", "Sn", "Sn", "Sn", "Au", "Au", "Au", "Au", "Si", "Si", "Si", "Si", "Si", "Si", "Si", "C", "C", "C", "C", "C", "C", "C", "Si", "Si", "Si", "Si", "Si", "Si", "Si", "C", "C", "C", "C", "C", "C", "C", "Si", "Si", "Si", "Si", "Si", "Si", "Si", "C", "C", "C", "C", "C", "C", "C", "Si", "Si", "Si", "Si", "Si", "Si", "Si", "C", "C", "C", "C", "C", "C", "C", "Si", "Si", "Si", "Si", "Si", "Si", "Si", "C", "C", "C", "C", "C", "C", "C", "Si", "Si", "Si", "Si", "Si", "Si", "Si", "C", "C", "C", "C", "C", "C", "C", "Si", "Si", "Si", "Si", "Si", "Si", "Si", "C", "C", "C", "C", "C", "C", "C", "Si", "Si", "Si", "Si", "Si", "Si", "Si", "C", "C", "C", "C", "C", "C", "C", "Si", "Si", "Si", "Si", "Si", "Si", "Si", "C", "C", "C", "C", "C", "C", "C", "Sn", "Sn", "Au", "Au", "Sn", "Au", "Au", "Sn", "Sn", "Sn", "Sn", "Au", "Au", "Au", "Au", "Sn", "Sn", "Sn", "Sn", "Au", "Au", "Au", "Au", "Sn", "Sn", "Sn", "Sn", "Au", "Au", "Au", "Au"], "cartesian_positions_angstrom": [[1.475, 2.9, -15.613], [0.775, 6.802, -15.472], [-2.577, 4.244, -15.407], [4.639, 5.552, -15.408], [-0.208, 5.114, -13.003], [0.272, 0.408, -12.963], [3.09, 5.172, -12.934], [1.565, 2.821, -12.909], [-4.673, 2.378, -12.9], [-3.1, 5.246, -12.862], [-1.717, 2.635, -12.846], [-4.612, 2.657, -10.45], [1.547, 2.676, -10.44], [-3.084, 5.342, -10.431], [-1.541, 2.662, -10.413], [-0.006, 5.328, -10.369], [-7.683, 2.677, -10.36], [3.088, 5.322, -10.323], [-3.079, 3.554, -9.792], [-0.001, 3.542, -9.772], [-1.545, 6.224, -9.767], [-6.134, 3.562, -9.772], [1.536, 6.218, -9.763], [-1.533, 0.898, -9.746], [3.076, 3.546, -9.746], [-3.077, 3.554, -7.889], [-6.144, 3.557, -7.878], [0.0, 3.55, -7.877], [-1.542, 6.22, -7.871], [1.536, 6.22, -7.867], [3.075, 3.55, -7.864], [-1.534, 0.895, -7.855], [-1.54, 4.44, -7.261], [-0.003, 7.108, -7.255], [-3.077, 1.782, -7.253], [1.535, 4.441, -7.252], [0.006, 1.778, -7.249], [-4.61, 4.439, -7.25], [4.612, 4.443, -7.247], [0.003, 1.778, -5.351], [1.537, 4.442, -5.354], [-4.612, 4.439, -5.353], [4.614, 4.44, -5.351], [-3.076, 1.78, -5.353], [-1.538, 4.44, -5.358], [-0.001, 7.106, -5.355], [-6.15, 3.553, -4.722], [3.075, 3.552, -4.723], [-3.074, 3.553, -4.722], [-1.538, 6.215, -4.724], [-1.538, 0.89, -4.724], [-0.001, 3.554, -4.724], [1.537, 6.218, -4.724], [-6.152, 3.552, -2.832], [3.076, 3.552, -2.832], [-3.076, 3.552, -2.832], [-1.538, 6.215, -2.832], [-1.538, 0.888, -2.832], [0.0, 3.552, -2.832], [1.538, 6.215, -2.832], [-4.614, 2.664, -2.209], [-3.076, 5.327, -2.209], [-1.538, 2.664, -2.209], [0.0, 5.327, -2.209], [0.0, 0.0, -2.209], [1.538, 2.664, -2.209], [3.076, 5.327, -2.209], [-4.614, 2.664, -0.315], [-3.076, 5.327, -0.315], [-1.538, 2.664, -0.315], [0.0, 5.327, -0.315], [0.0, 0.0, -0.315], [1.538, 2.664, -0.315], [3.076, 5.327, -0.315], [-6.152, 3.552, 0.315], [3.076, 3.552, 0.315], [-3.076, 3.552, 0.315], [-1.538, 6.215, 0.315], [-1.538, 0.888, 0.315], [0.0, 3.552, 0.315], [1.538, 6.215, 0.315], [-6.152, 3.552, 2.203], [3.076, 3.552, 2.203], [-3.076, 3.552, 2.203], [-1.538, 6.215, 2.203], [-1.538, 0.888, 2.203], [0.0, 3.552, 2.203], [1.538, 6.215, 2.203], [0.0, 1.776, 2.826], [1.538, 4.44, 2.826], [-4.614, 4.44, 2.826], [4.614, 4.44, 2.826], [-3.076, 1.776, 2.826], [-1.538, 4.44, 2.826], [0.0, 7.103, 2.826], [-0.001, 1.775, 4.729], [1.538, 4.438, 4.73], [-4.613, 4.44, 4.729], [4.613, 4.44, 4.73], [-3.077, 1.775, 4.729], [-1.538, 4.439, 4.729], [0.001, 7.102, 4.729], [-6.152, 3.551, 5.352], [3.076, 3.551, 5.354], [-3.076, 3.55, 5.353], [-1.538, 6.215, 5.353], [-1.539, 0.888, 5.354], [-0.001, 3.55, 5.353], [1.537, 6.213, 5.354], [-6.152, 3.548, 7.252], [-0.002, 3.548, 7.257], [-3.077, 3.55, 7.257], [-1.537, 6.212, 7.257], [3.078, 3.554, 7.259], [-1.544, 0.884, 7.259], [1.541, 6.208, 7.259], [-4.615, 2.659, 7.86], [1.539, 2.66, 7.86], [-0.001, -0.002, 7.86], [-0.001, 5.322, 7.866], [-3.075, 5.325, 7.866], [-1.54, 2.662, 7.866], [3.076, 5.325, 7.874], [1.555, 2.664, 9.778], [-4.619, 2.642, 9.777], [-0.013, 0.009, 9.777], [0.009, 5.326, 9.786], [-3.082, 5.33, 9.786], [-1.54, 2.651, 9.787], [3.076, 5.323, 9.815], [-6.152, 3.547, 10.338], [-1.534, 6.213, 10.348], [-3.08, 3.549, 10.348], [-0.0, 3.543, 10.349], [-1.542, 0.891, 10.37], [3.084, 3.547, 10.369], [1.533, 6.204, 10.369], [-1.487, 6.411, 12.551], [-3.275, 3.495, 12.551], [-1.475, 0.842, 12.556], [3.01, 3.517, 12.553], [0.149, 3.413, 12.553], [1.546, 6.287, 12.553], [-6.154, 3.552, 12.571], [-1.545, 4.438, 15.076], [-4.627, 1.599, 15.138], [-0.926, 0.535, 15.144], [2.458, 3.182, 15.137], [-2.414, 2.267, 16.615], [-6.16, 3.548, 16.297], [0.772, 4.77, 16.602], [-2.996, 6.266, 16.615], [-0.018, 2.58, 18.111], [-3.927, 4.034, 18.126], [3.079, 5.318, 18.207], [-0.695, 6.686, 18.107], [-2.35, 2.243, 19.684], [-6.171, 3.552, 19.679], [0.767, 4.852, 19.67], [-3.036, 6.188, 19.685], [-0.771, 0.44, 21.188], [-4.696, 1.775, 21.238], [2.315, 3.084, 21.221], [-1.485, 4.414, 21.212], [-2.37, 2.165, 22.725], [-6.244, 3.613, 22.897], [0.813, 4.819, 22.861], [-2.994, 6.191, 22.762]]}, "structure_relaxed_in_r2scan": {"lattice_angstrom": [[6.152, 5.327, 0.0], [-7.689, 2.664, 0.0], [2.398, -1.563, 39.711]], "species": ["Sn", "Sn", "Sn", "Sn", "Sn", "Sn", "Sn", "Au", "Au", "Au", "Au", "Si", "Si", "Si", "Si", "Si", "Si", "Si", "C", "C", "C", "C", "C", "C", "C", "Si", "Si", "Si", "Si", "Si", "Si", "Si", "C", "C", "C", "C", "C", "C", "C", "Si", "Si", "Si", "Si", "Si", "Si", "Si", "C", "C", "C", "C", "C", "C", "C", "Si", "Si", "Si", "Si", "Si", "Si", "Si", "C", "C", "C", "C", "C", "C", "C", "Si", "Si", "Si", "Si", "Si", "Si", "Si", "C", "C", "C", "C", "C", "C", "C", "Si", "Si", "Si", "Si", "Si", "Si", "Si", "C", "C", "C", "C", "C", "C", "C", "Si", "Si", "Si", "Si", "Si", "Si", "Si", "C", "C", "C", "C", "C", "C", "C", "Si", "Si", "Si", "Si", "Si", "Si", "Si", "C", "C", "C", "C", "C", "C", "C", "Si", "Si", "Si", "Si", "Si", "Si", "Si", "C", "C", "C", "C", "C", "C", "C", "Sn", "Sn", "Au", "Au", "Sn", "Au", "Au", "Sn", "Sn", "Sn", "Sn", "Au", "Au", "Au", "Au", "Sn", "Sn", "Sn", "Sn", "Au", "Au", "Au", "Au", "Sn", "Sn", "Sn", "Sn", "Au", "Au", "Au", "Au"], "cartesian_positions_angstrom": [[1.495, 2.902, -15.58], [0.753, 6.778, -15.477], [-2.572, 4.239, -15.399], [4.643, 5.471, -15.362], [-0.139, 5.098, -13.001], [0.294, 0.374, -12.962], [3.047, 5.2, -12.946], [1.592, 2.787, -12.869], [-4.656, 2.426, -12.861], [-3.084, 5.306, -12.85], [-1.796, 2.683, -12.816], [-4.617, 2.658, -10.428], [1.546, 2.672, -10.425], [-3.084, 5.343, -10.426], [-1.547, 2.663, -10.389], [-0.003, 5.325, -10.375], [-7.683, 2.682, -10.362], [3.09, 5.319, -10.34], [-3.083, 3.558, -9.788], [-0.005, 3.54, -9.78], [-1.542, 6.224, -9.779], [-6.138, 3.56, -9.769], [1.538, 6.214, -9.77], [-1.535, 0.898, -9.755], [3.078, 3.548, -9.751], [-3.08, 3.555, -7.88], [-6.145, 3.555, -7.873], [-0.002, 3.546, -7.876], [-1.542, 6.218, -7.874], [1.535, 6.216, -7.87], [3.075, 3.549, -7.866], [-1.537, 0.893, -7.857], [-1.539, 4.44, -7.261], [-0.002, 7.105, -7.256], [-3.078, 1.78, -7.254], [1.535, 4.439, -7.255], [0.004, 1.776, -7.25], [-4.612, 4.44, -7.249], [4.613, 4.442, -7.25], [0.002, 1.777, -5.35], [1.536, 4.44, -5.352], [-4.612, 4.44, -5.35], [4.614, 4.441, -5.35], [-3.077, 1.779, -5.352], [-1.538, 4.44, -5.355], [-0.001, 7.105, -5.353], [-6.151, 3.552, -4.726], [3.075, 3.553, -4.727], [-3.075, 3.553, -4.727], [-1.538, 6.216, -4.728], [-1.538, 0.89, -4.728], [-0.001, 3.553, -4.727], [1.538, 6.217, -4.728], [-6.152, 3.552, -2.832], [3.076, 3.552, -2.832], [-3.076, 3.552, -2.832], [-1.538, 6.215, -2.832], [-1.538, 0.888, -2.832], [0.0, 3.552, -2.832], [1.538, 6.215, -2.832], [-4.614, 2.664, -2.209], [-3.076, 5.327, -2.209], [-1.538, 2.664, -2.209], [0.0, 5.327, -2.209], [0.0, 0.0, -2.209], [1.538, 2.664, -2.209], [3.076, 5.327, -2.209], [-4.614, 2.664, -0.315], [-3.076, 5.327, -0.315], [-1.538, 2.664, -0.315], [0.0, 5.327, -0.315], [0.0, 0.0, -0.315], [1.538, 2.664, -0.315], [3.076, 5.327, -0.315], [-6.152, 3.552, 0.315], [3.076, 3.552, 0.315], [-3.076, 3.552, 0.315], [-1.538, 6.215, 0.315], [-1.538, 0.888, 0.315], [0.0, 3.552, 0.315], [1.538, 6.215, 0.315], [-6.152, 3.552, 2.203], [3.076, 3.552, 2.203], [-3.076, 3.552, 2.203], [-1.538, 6.215, 2.203], [-1.538, 0.888, 2.203], [0.0, 3.552, 2.203], [1.538, 6.215, 2.203], [0.0, 1.776, 2.826], [1.538, 4.44, 2.826], [-4.614, 4.44, 2.826], [4.614, 4.44, 2.826], [-3.076, 1.776, 2.826], [-1.538, 4.44, 2.826], [0.0, 7.103, 2.826], [-0.002, 1.776, 4.725], [1.538, 4.439, 4.725], [-4.613, 4.44, 4.725], [4.613, 4.44, 4.725], [-3.077, 1.775, 4.724], [-1.538, 4.439, 4.724], [0.0, 7.102, 4.724], [-6.152, 3.552, 5.35], [3.076, 3.552, 5.353], [-3.076, 3.551, 5.352], [-1.538, 6.215, 5.351], [-1.54, 0.888, 5.353], [-0.001, 3.551, 5.352], [1.538, 6.214, 5.352], [-6.153, 3.551, 7.241], [-0.003, 3.551, 7.246], [-3.075, 3.551, 7.245], [-1.538, 6.212, 7.244], [3.078, 3.555, 7.248], [-1.545, 0.887, 7.248], [1.54, 6.209, 7.247], [-4.615, 2.662, 7.855], [1.539, 2.663, 7.857], [-0.003, 0.0, 7.855], [-0.001, 5.325, 7.862], [-3.076, 5.325, 7.863], [-1.539, 2.663, 7.867], [3.074, 5.326, 7.875], [1.55, 2.671, 9.76], [-4.613, 2.641, 9.757], [-0.019, 0.002, 9.757], [0.008, 5.329, 9.768], [-3.086, 5.328, 9.77], [-1.541, 2.65, 9.778], [3.073, 5.323, 9.804], [-6.154, 3.547, 10.308], [-1.537, 6.21, 10.339], [-3.079, 3.55, 10.348], [-0.004, 3.548, 10.347], [-1.542, 0.887, 10.366], [3.079, 3.547, 10.364], [1.533, 6.208, 10.361], [-1.54, 6.409, 12.518], [-3.312, 3.468, 12.527], [-1.454, 0.864, 12.556], [3.036, 3.54, 12.556], [0.192, 3.486, 12.531], [1.541, 6.266, 12.551], [-6.164, 3.558, 12.506], [-1.563, 4.395, 15.064], [-4.627, 1.6, 15.156], [-0.894, 0.519, 15.161], [2.44, 3.186, 15.15], [-2.386, 2.246, 16.637], [-6.122, 3.561, 16.411], [0.749, 4.777, 16.596], [-2.991, 6.244, 16.598], [-0.004, 2.597, 18.144], [-3.867, 4.038, 18.195], [3.083, 5.31, 18.187], [-0.674, 6.685, 18.114], [-2.354, 2.213, 19.696], [-6.169, 3.551, 19.667], [0.773, 4.856, 19.676], [-3.033, 6.232, 19.664], [-0.761, 0.442, 21.191], [-4.707, 1.785, 21.248], [2.293, 3.048, 21.247], [-1.524, 4.425, 21.179], [-2.346, 2.174, 22.709], [-6.238, 3.563, 22.937], [0.779, 4.798, 22.812], [-3.008, 6.195, 22.726]]}}, {"contact_face": "(10-10)", "contact_strains_percent": [5.9, -5.0], "area_angstrom2": 49.2, "formula": "C48Au14Si54Sn12", "electron_barrier_eV": 1.25, "hole_barrier_eV": 1.89, "interface_energy_J_per_m2": 1.65, "rough_electron_barrier_at_the_opposite_face_eV": 1.49, "k_mesh": [6, 4, 1], "largest_force_eV_per_angstrom": 0.11, "relaxation_settled": true, "thickest_mixed_layer_angstrom": 0.0, "contact_atoms": 26, "contact_atoms_over_3.6_angstrom_from_the_semiconductors": 16, "structure_from_the_learned_potential": {"lattice_angstrom": [[4.614, 2.664, 0.0], [-4.614, 7.991, 0.0], [0.141, -3.451, 34.849]], "species": ["Sn", "Sn", "Sn", "Sn", "Au", "Au", "Au", "Au", "Si", "Si", "Si", "Si", "Si", "Si", "C", "C", "C", "C", "C", "C", "Si", "Si", "Si", "Si", "Si", "Si", "C", "C", "C", "C", "C", "C", "Si", "Si", "Si", "Si", "Si", "Si", "C", "C", "C", "C", "C", "C", "Si", "Si", "Si", "Si", "Si", "Si", "C", "C", "C", "C", "C", "C", "Si", "Si", "Si", "Si", "Si", "Si", "C", "C", "C", "C", "C", "C", "Si", "Si", "Si", "Si", "Si", "Si", "C", "C", "C", "C", "C", "C", "Si", "Si", "Si", "Si", "Si", "Si", "C", "C", "C", "C", "C", "C", "Si", "Si", "Si", "Si", "Si", "Si", "C", "C", "C", "C", "C", "C", "Si", "Si", "Si", "Si", "Si", "Si", "Au", "Au", "Sn", "Sn", "Sn", "Sn", "Au", "Au", "Au", "Au", "Sn", "Sn", "Sn", "Sn", "Au", "Au", "Au", "Au"], "cartesian_positions_angstrom": [[3.038, 2.678, -15.274], [0.763, 6.626, -15.274], [-1.808, 7.84, -13.042], [-1.033, 2.958, -13.039], [1.476, 8.005, -12.84], [-0.024, 10.6, -12.839], [1.722, 2.649, -12.825], [0.074, 5.504, -12.826], [-3.07, 5.331, -10.423], [-4.61, 7.998, -10.423], [0.001, 5.328, -10.409], [1.537, 2.668, -10.408], [-1.545, 7.989, -10.363], [-1.528, 2.672, -10.389], [1.544, 6.216, -9.777], [3.077, 3.559, -9.777], [0.001, 8.882, -9.776], [-3.08, 8.886, -9.757], [-1.537, 6.211, -9.758], [0.006, 3.557, -9.758], [1.54, 6.217, -7.878], [3.078, 3.556, -7.878], [0.001, 8.882, -7.878], [-3.077, 8.883, -7.868], [-1.537, 6.215, -7.868], [0.001, 3.555, -7.869], [-1.537, 9.771, -7.256], [0.002, 7.106, -7.256], [-3.076, 7.106, -7.254], [1.54, 4.443, -7.255], [-1.539, 4.44, -7.251], [-0.001, 1.779, -7.251], [-1.537, 9.77, -5.355], [0.0, 1.778, -5.353], [0.001, 7.105, -5.355], [-3.076, 7.105, -5.355], [1.539, 4.442, -5.355], [-1.538, 4.441, -5.353], [-0.0, 8.88, -4.724], [1.539, 0.889, -4.724], [1.538, 6.217, -4.723], [-1.538, 6.217, -4.724], [3.076, 3.554, -4.723], [0.0, 3.554, -4.723], [0.0, 8.879, -2.832], [1.538, 0.888, -2.832], [1.538, 6.215, -2.832], [-1.538, 6.215, -2.832], [3.076, 3.552, -2.832], [0.0, 3.552, -2.832], [-3.076, 5.327, -2.209], [-1.538, 7.991, -2.209], [-1.538, 2.664, -2.209], [0.0, 5.327, -2.209], [0.0, 0.0, -2.209], [1.538, 2.664, -2.209], [-3.076, 5.327, -0.315], [-1.538, 7.991, -0.315], [-1.538, 2.664, -0.315], [0.0, 5.327, -0.315], [0.0, 0.0, -0.315], [1.538, 2.664, -0.315], [0.0, 8.879, 0.315], [1.538, 0.888, 0.315], [1.538, 6.215, 0.315], [-1.538, 6.215, 0.315], [3.076, 3.552, 0.315], [0.0, 3.552, 0.315], [0.0, 8.879, 2.203], [1.538, 0.888, 2.203], [1.538, 6.215, 2.203], [-1.538, 6.215, 2.203], [3.076, 3.552, 2.203], [0.0, 3.552, 2.203], [-1.538, 9.767, 2.826], [0.0, 1.776, 2.826], [0.0, 7.103, 2.826], [-3.076, 7.103, 2.826], [1.538, 4.44, 2.826], [-1.538, 4.44, 2.826], [-1.539, 9.776, 4.726], [-0.011, 1.773, 4.73], [0.008, 7.101, 4.71], [-3.08, 7.105, 4.704], [1.544, 4.437, 4.733], [-1.534, 4.434, 4.713], [-0.0, 8.874, 5.341], [1.536, 0.89, 5.337], [1.547, 6.216, 5.366], [-1.54, 6.217, 5.314], [3.068, 3.552, 5.417], [0.003, 3.548, 5.358], [-1.54, 6.216, 7.174], [-3.081, 8.872, 7.212], [0.002, 8.865, 7.222], [0.004, 3.554, 7.245], [1.548, 6.218, 7.264], [3.067, 3.548, 7.355], [-0.009, 5.352, 7.814], [-1.539, 7.981, 7.827], [-4.595, 7.955, 7.85], [-3.068, 5.334, 7.848], [-1.526, 2.693, 7.942], [1.508, 2.631, 7.937], [-0.38, 5.39, 9.659], [-4.221, 7.894, 9.7], [-1.705, 7.745, 9.7], [-2.913, 5.558, 9.725], [-1.199, 3.096, 9.811], [1.122, 2.195, 9.798], [3.247, 1.863, 11.156], [1.374, 6.168, 11.158], [1.428, 3.624, 12.276], [-0.81, 7.402, 12.43], [-0.21, -0.118, 13.653], [-2.35, 4.006, 13.734], [-0.005, 2.598, 14.335], [-2.417, 6.699, 14.502], [2.264, 4.066, 15.161], [-0.005, 7.916, 15.242], [2.174, 1.303, 15.782], [-0.165, 5.213, 15.87], [-1.464, 1.906, 17.71], [-3.707, 5.804, 17.747], [-1.208, 4.647, 18.313], [1.042, 0.634, 18.164], [1.177, 6.027, 19.484], [3.385, 1.981, 19.02]]}, "structure_relaxed_in_r2scan": {"lattice_angstrom": [[4.614, 2.664, 0.0], [-4.614, 7.991, 0.0], [-0.098, -3.608, 34.875]], "species": ["Sn", "Sn", "Sn", "Sn", "Au", "Au", "Au", "Au", "Si", "Si", "Si", "Si", "Si", "Si", "C", "C", "C", "C", "C", "C", "Si", "Si", "Si", "Si", "Si", "Si", "C", "C", "C", "C", "C", "C", "Si", "Si", "Si", "Si", "Si", "Si", "C", "C", "C", "C", "C", "C", "Si", "Si", "Si", "Si", "Si", "Si", "C", "C", "C", "C", "C", "C", "Si", "Si", "Si", "Si", "Si", "Si", "C", "C", "C", "C", "C", "C", "Si", "Si", "Si", "Si", "Si", "Si", "C", "C", "C", "C", "C", "C", "Si", "Si", "Si", "Si", "Si", "Si", "C", "C", "C", "C", "C", "C", "Si", "Si", "Si", "Si", "Si", "Si", "C", "C", "C", "C", "C", "C", "Si", "Si", "Si", "Si", "Si", "Si", "Au", "Au", "Sn", "Sn", "Sn", "Sn", "Au", "Au", "Au", "Au", "Sn", "Sn", "Sn", "Sn", "Au", "Au", "Au", "Au"], "cartesian_positions_angstrom": [[3.133, 2.737, -15.266], [0.863, 6.674, -15.266], [-1.904, 7.783, -13.014], [-1.077, 2.932, -12.93], [1.462, 7.948, -12.817], [-0.077, 10.609, -12.818], [1.714, 2.679, -12.811], [0.102, 5.474, -12.811], [-3.072, 5.326, -10.422], [-4.614, 7.994, -10.422], [-0.002, 5.317, -10.399], [1.527, 2.668, -10.399], [-1.549, 7.985, -10.365], [-1.528, 2.67, -10.35], [1.536, 6.216, -9.766], [3.075, 3.55, -9.767], [-0.002, 8.877, -9.784], [-3.086, 8.884, -9.761], [-1.538, 6.205, -9.76], [0.008, 3.557, -9.735], [1.539, 6.214, -7.87], [3.074, 3.552, -7.871], [-0.002, 8.878, -7.881], [-3.081, 8.883, -7.871], [-1.537, 6.209, -7.87], [0.006, 3.554, -7.856], [-1.539, 9.766, -7.25], [-0.001, 7.102, -7.251], [-3.077, 7.103, -7.255], [1.541, 4.441, -7.237], [-1.538, 4.437, -7.24], [-0.004, 1.776, -7.241], [-1.538, 9.765, -5.355], [-0.0, 1.775, -5.349], [-0.001, 7.104, -5.355], [-3.077, 7.102, -5.358], [1.54, 4.44, -5.347], [-1.54, 4.44, -5.349], [0.0, 8.879, -4.721], [1.538, 0.886, -4.721], [1.535, 6.217, -4.718], [-1.539, 6.216, -4.721], [3.077, 3.549, -4.719], [0.0, 3.552, -4.719], [0.0, 8.879, -2.832], [1.538, 0.888, -2.832], [1.538, 6.215, -2.832], [-1.538, 6.215, -2.832], [3.076, 3.552, -2.832], [0.0, 3.552, -2.832], [-3.076, 5.327, -2.209], [-1.538, 7.991, -2.209], [-1.538, 2.664, -2.209], [0.0, 5.327, -2.209], [0.0, 0.0, -2.209], [1.538, 2.664, -2.209], [-3.076, 5.327, -0.315], [-1.538, 7.991, -0.315], [-1.538, 2.664, -0.315], [0.0, 5.327, -0.315], [0.0, 0.0, -0.315], [1.538, 2.664, -0.315], [0.0, 8.879, 0.315], [1.538, 0.888, 0.315], [1.538, 6.215, 0.315], [-1.538, 6.215, 0.315], [3.076, 3.552, 0.315], [0.0, 3.552, 0.315], [0.0, 8.879, 2.203], [1.538, 0.888, 2.203], [1.538, 6.215, 2.203], [-1.538, 6.215, 2.203], [3.076, 3.552, 2.203], [0.0, 3.552, 2.203], [-1.538, 9.767, 2.826], [0.0, 1.776, 2.826], [0.0, 7.103, 2.826], [-3.076, 7.103, 2.826], [1.538, 4.44, 2.826], [-1.538, 4.44, 2.826], [-1.536, 9.774, 4.726], [-0.003, 1.774, 4.715], [0.005, 7.106, 4.725], [-3.08, 7.103, 4.72], [1.541, 4.439, 4.721], [-1.536, 4.439, 4.715], [-0.003, 8.876, 5.378], [1.54, 0.891, 5.337], [1.548, 6.217, 5.362], [-1.54, 6.219, 5.339], [3.072, 3.559, 5.374], [0.002, 3.546, 5.336], [-1.533, 6.218, 7.213], [-3.08, 8.879, 7.206], [-0.0, 8.874, 7.295], [0.005, 3.551, 7.206], [1.555, 6.227, 7.267], [3.072, 3.556, 7.283], [0.015, 5.33, 7.81], [-1.558, 7.984, 7.883], [-4.611, 7.997, 7.842], [-3.049, 5.337, 7.905], [-1.518, 2.682, 7.895], [1.526, 2.656, 7.876], [-0.246, 5.148, 9.654], [-4.375, 8.17, 9.698], [-1.984, 7.846, 9.748], [-2.67, 5.459, 9.788], [-1.228, 2.917, 9.781], [1.207, 2.382, 9.743], [3.25, 1.864, 11.144], [1.378, 6.122, 11.163], [1.335, 3.605, 12.385], [-0.826, 7.342, 12.381], [-0.295, -0.169, 13.666], [-2.419, 3.93, 13.809], [-0.061, 2.525, 14.427], [-2.455, 6.676, 14.431], [2.215, 3.982, 15.241], [-0.059, 7.923, 15.234], [2.05, 1.186, 15.857], [-0.24, 5.19, 15.879], [-1.591, 1.806, 17.799], [-3.844, 5.71, 17.795], [-1.297, 4.579, 18.323], [0.973, 0.563, 18.287], [1.076, 5.95, 19.552], [3.328, 1.918, 19.162]]}}, {"contact_face": "(0001)", "contact_strains_percent": [5.9, 5.9], "area_angstrom2": 73.7, "formula": "C81Au21Si81Sn24", "electron_barrier_eV": 2.71, "hole_barrier_eV": 0.42, "interface_energy_J_per_m2": 1.6, "rough_electron_barrier_at_the_opposite_face_eV": 1.4, "k_mesh": [4, 4, 1], "largest_force_eV_per_angstrom": 0.089, "relaxation_settled": true, "thickest_mixed_layer_angstrom": 0.0, "contact_atoms": 45, "contact_atoms_over_3.6_angstrom_from_the_semiconductors": 28, "structure_from_the_learned_potential": {"lattice_angstrom": [[9.227, 0.0, 0.0], [4.614, 7.991, 0.0], [-5.177, -3.346, 37.918]], "species": ["Sn", "Sn", "Sn", "Sn", "Sn", "Sn", "Sn", "Sn", "Au", "Au", "Au", "Au", "Au", "Si", "Si", "Si", "Si", "Si", "Si", "Si", "Si", "Si", "C", "C", "C", "C", "C", "C", "C", "C", "C", "Si", "Si", "Si", "Si", "Si", "Si", "Si", "Si", "Si", "C", "C", "C", "C", "C", "C", "C", "C", "C", "Si", "Si", "Si", "Si", "Si", "Si", "Si", "Si", "Si", "C", "C", "C", "C", "C", "C", "C", "C", "C", "Si", "Si", "Si", "Si", "Si", "Si", "Si", "Si", "Si", "C", "C", "C", "C", "C", "C", "C", "C", "C", "Si", "Si", "Si", "Si", "Si", "Si", "Si", "Si", "Si", "C", "C", "C", "C", "C", "C", "C", "C", "C", "Si", "Si", "Si", "Si", "Si", "Si", "Si", "Si", "Si", "C", "C", "C", "C", "C", "C", "C", "C", "C", "Si", "Si", "Si", "Si", "Si", "Si", "Si", "Si", "Si", "C", "C", "C", "C", "C", "C", "C", "C", "C", "Si", "Si", "Si", "Si", "Si", "Si", "Si", "Si", "Si", "C", "C", "C", "C", "C", "C", "C", "C", "C", "Si", "Si", "Si", "Si", "Si", "Si", "Si", "Si", "Si", "C", "C", "C", "C", "C", "C", "C", "C", "C", "Sn", "Sn", "Au", "Au", "Sn", "Au", "Sn", "Au", "Sn", "Sn", "Sn", "Sn", "Au", "Au", "Au", "Au", "Sn", "Sn", "Sn", "Sn", "Au", "Au", "Au", "Au", "Sn", "Sn", "Sn", "Sn", "Au", "Au", "Au", "Au"], "cartesian_positions_angstrom": [[4.774, 8.137, -15.57], [2.504, 4.082, -15.264], [7.169, 3.967, -15.342], [9.427, 8.156, -15.377], [12.136, 5.839, -12.925], [7.495, 7.622, -12.978], [8.082, 2.57, -12.934], [4.602, 2.695, -12.968], [6.017, 0.233, -12.864], [5.975, 5.193, -12.942], [4.662, 8.033, -12.879], [1.737, 2.634, -12.886], [9.239, 5.3, -12.966], [4.62, 7.994, -10.424], [6.148, 0.028, -10.418], [6.13, 5.317, -10.454], [9.23, 5.328, -10.476], [1.562, 2.656, -10.429], [7.7, 2.666, -10.343], [3.069, 5.344, -10.349], [7.69, 7.985, -10.364], [4.611, 2.664, -10.348], [7.683, 6.189, -9.797], [10.743, 6.234, -9.779], [9.252, 3.561, -9.786], [4.62, 6.219, -9.763], [1.54, 0.892, -9.761], [7.693, 0.885, -9.755], [4.607, 0.886, -9.746], [6.157, 3.555, -9.763], [3.072, 3.564, -9.757], [10.755, 6.223, -7.88], [9.237, 3.559, -7.882], [7.687, 6.207, -7.89], [1.538, 0.893, -7.872], [7.69, 0.887, -7.868], [4.618, 6.219, -7.874], [4.61, 0.888, -7.86], [6.154, 3.557, -7.866], [3.073, 3.558, -7.863], [12.301, 7.102, -7.256], [6.155, 7.105, -7.258], [9.227, 1.782, -7.256], [9.218, 7.101, -7.254], [7.695, 4.439, -7.256], [10.764, 4.45, -7.252], [6.152, 1.778, -7.251], [3.072, 1.782, -7.248], [4.615, 4.444, -7.251], [6.151, 1.777, -5.352], [7.691, 4.441, -5.355], [9.224, 7.103, -5.354], [9.227, 1.78, -5.355], [10.764, 4.444, -5.352], [12.302, 7.104, -5.355], [3.074, 1.778, -5.351], [4.614, 4.442, -5.352], [6.153, 7.104, -5.356], [7.69, 0.889, -4.725], [9.228, 3.553, -4.723], [10.764, 6.219, -4.723], [1.536, 0.889, -4.724], [3.075, 3.554, -4.722], [4.614, 6.218, -4.725], [4.612, 0.889, -4.723], [6.152, 3.553, -4.723], [7.688, 6.216, -4.723], [7.69, 0.888, -2.832], [9.227, 3.552, -2.832], [10.765, 6.215, -2.832], [1.538, 0.888, -2.832], [3.076, 3.552, -2.832], [4.614, 6.215, -2.832], [4.614, 0.888, -2.832], [6.152, 3.552, -2.832], [7.69, 6.215, -2.832], [0.0, 0.0, -2.209], [1.538, 2.664, -2.209], [3.076, 5.327, -2.209], [3.076, 0.0, -2.209], [4.614, 2.664, -2.209], [6.152, 5.327, -2.209], [6.152, 0.0, -2.209], [7.69, 2.664, -2.209], [9.227, 5.327, -2.209], [0.0, 0.0, -0.315], [1.538, 2.664, -0.315], [3.076, 5.327, -0.315], [3.076, 0.0, -0.315], [4.614, 2.664, -0.315], [6.152, 5.327, -0.315], [6.152, 0.0, -0.315], [7.69, 2.664, -0.315], [9.227, 5.327, -0.315], [7.69, 0.888, 0.315], [9.227, 3.552, 0.315], [10.765, 6.215, 0.315], [1.538, 0.888, 0.315], [3.076, 3.552, 0.315], [4.614, 6.215, 0.315], [4.614, 0.888, 0.315], [6.152, 3.552, 0.315], [7.69, 6.215, 0.315], [7.69, 0.888, 2.203], [9.227, 3.552, 2.203], [10.765, 6.215, 2.203], [1.538, 0.888, 2.203], [3.076, 3.552, 2.203], [4.614, 6.215, 2.203], [4.614, 0.888, 2.203], [6.152, 3.552, 2.203], [7.69, 6.215, 2.203], [6.152, 1.776, 2.826], [7.69, 4.44, 2.826], [9.227, 7.103, 2.826], [9.227, 1.776, 2.826], [10.765, 4.44, 2.826], [12.303, 7.103, 2.826], [3.076, 1.776, 2.826], [4.614, 4.44, 2.826], [6.152, 7.103, 2.826], [6.149, 1.774, 4.732], [7.688, 4.44, 4.73], [9.226, 7.104, 4.734], [9.226, 1.773, 4.728], [10.765, 4.44, 4.728], [12.302, 7.101, 4.731], [3.076, 1.774, 4.728], [4.619, 4.44, 4.725], [6.154, 7.1, 4.728], [7.687, 0.884, 5.352], [9.224, 3.552, 5.346], [10.762, 6.213, 5.358], [1.538, 0.882, 5.345], [3.082, 3.554, 5.338], [4.615, 6.214, 5.351], [4.61, 0.887, 5.362], [6.153, 3.549, 5.356], [7.692, 6.215, 5.363], [3.096, 3.558, 7.232], [1.541, 0.874, 7.246], [9.218, 3.549, 7.247], [4.617, 6.214, 7.255], [7.686, 0.882, 7.258], [6.154, 3.542, 7.265], [10.757, 6.212, 7.267], [7.691, 6.215, 7.277], [4.603, 0.888, 7.277], [1.553, 2.668, 7.782], [9.227, -0.004, 7.856], [12.302, 5.33, 7.855], [6.154, 5.322, 7.864], [7.692, 2.652, 7.868], [6.145, -0.002, 7.867], [9.224, 5.313, 7.889], [4.613, 2.667, 7.878], [3.065, -0.003, 7.896], [1.579, 2.684, 9.647], [6.161, 5.307, 9.78], [12.303, 5.33, 9.775], [9.23, 0.005, 9.782], [6.132, 0.004, 9.792], [7.698, 2.643, 9.808], [9.227, 5.286, 9.833], [3.056, 0.023, 9.857], [4.623, 2.668, 9.831], [4.627, 6.21, 10.341], [1.507, 0.951, 10.345], [9.271, 3.485, 10.352], [10.754, 6.211, 10.351], [3.079, 3.566, 10.352], [7.684, 6.208, 10.388], [6.172, 3.543, 10.376], [7.68, 0.86, 10.367], [4.606, 0.895, 10.38], [9.956, 2.174, 12.155], [4.651, 5.975, 12.554], [6.296, 3.485, 12.542], [4.506, 0.88, 12.537], [10.696, 6.382, 12.582], [2.866, 3.764, 12.581], [7.694, 6.065, 12.641], [7.817, 0.614, 12.574], [11.252, 4.068, 15.145], [4.182, 0.387, 15.108], [8.651, 0.295, 15.102], [6.534, 3.837, 15.167], [4.232, 2.883, 16.424], [6.446, 6.825, 15.624], [8.932, 2.883, 16.218], [11.002, 6.816, 15.991], [6.476, 1.291, 17.491], [8.703, 5.553, 17.13], [1.904, 1.335, 17.367], [4.218, 5.588, 17.169], [4.16, 2.079, 19.126], [6.488, 6.687, 18.564], [8.787, 2.096, 18.963], [11.118, 6.178, 18.78], [4.234, -0.586, 20.159], [6.548, 3.323, 20.381], [8.823, -0.542, 20.233], [11.091, 3.505, 20.184], [4.225, 2.083, 21.917], [6.525, 6.035, 21.316], [8.955, 2.047, 21.814], [11.169, 6.111, 21.591]]}, "structure_relaxed_in_r2scan": {"lattice_angstrom": [[9.227, 0.0, 0.0], [4.614, 7.991, 0.0], [-5.161, -3.308, 37.933]], "species": ["Sn", "Sn", "Sn", "Sn", "Sn", "Sn", "Sn", "Sn", "Au", "Au", "Au", "Au", "Au", "Si", "Si", "Si", "Si", "Si", "Si", "Si", "Si", "Si", "C", "C", "C", "C", "C", "C", "C", "C", "C", "Si", "Si", "Si", "Si", "Si", "Si", "Si", "Si", "Si", "C", "C", "C", "C", "C", "C", "C", "C", "C", "Si", "Si", "Si", "Si", "Si", "Si", "Si", "Si", "Si", "C", "C", "C", "C", "C", "C", "C", "C", "C", "Si", "Si", "Si", "Si", "Si", "Si", "Si", "Si", "Si", "C", "C", "C", "C", "C", "C", "C", "C", "C", "Si", "Si", "Si", "Si", "Si", "Si", "Si", "Si", "Si", "C", "C", "C", "C", "C", "C", "C", "C", "C", "Si", "Si", "Si", "Si", "Si", "Si", "Si", "Si", "Si", "C", "C", "C", "C", "C", "C", "C", "C", "C", "Si", "Si", "Si", "Si", "Si", "Si", "Si", "Si", "Si", "C", "C", "C", "C", "C", "C", "C", "C", "C", "Si", "Si", "Si", "Si", "Si", "Si", "Si", "Si", "Si", "C", "C", "C", "C", "C", "C", "C", "C", "C", "Si", "Si", "Si", "Si", "Si", "Si", "Si", "Si", "Si", "C", "C", "C", "C", "C", "C", "C", "C", "C", "Sn", "Sn", "Au", "Au", "Sn", "Au", "Sn", "Au", "Sn", "Sn", "Sn", "Sn", "Au", "Au", "Au", "Au", "Sn", "Sn", "Sn", "Sn", "Au", "Au", "Au", "Au", "Sn", "Sn", "Sn", "Sn", "Au", "Au", "Au", "Au"], "cartesian_positions_angstrom": [[4.766, 8.111, -15.555], [2.552, 4.102, -15.258], [7.164, 3.944, -15.339], [9.346, 8.132, -15.392], [12.153, 5.869, -12.919], [7.508, 7.658, -12.959], [8.084, 2.58, -12.927], [4.602, 2.74, -12.948], [5.966, 0.254, -12.853], [6.023, 5.211, -12.901], [4.671, 8.036, -12.866], [1.74, 2.671, -12.857], [9.258, 5.29, -12.922], [4.617, 7.99, -10.422], [6.146, 0.024, -10.41], [6.138, 5.316, -10.429], [9.232, 5.327, -10.45], [1.559, 2.652, -10.412], [7.696, 2.659, -10.344], [3.071, 5.344, -10.356], [7.688, 7.984, -10.363], [4.609, 2.66, -10.352], [7.687, 6.191, -9.791], [10.747, 6.231, -9.782], [9.247, 3.556, -9.791], [4.621, 6.216, -9.769], [1.538, 0.889, -9.768], [7.691, 0.882, -9.768], [4.608, 0.883, -9.751], [6.155, 3.552, -9.765], [3.07, 3.562, -9.763], [10.755, 6.222, -7.877], [9.237, 3.555, -7.877], [7.688, 6.204, -7.882], [1.537, 0.891, -7.872], [7.688, 0.884, -7.872], [4.619, 6.215, -7.874], [4.611, 0.885, -7.861], [6.154, 3.552, -7.865], [3.073, 3.556, -7.863], [12.303, 7.1, -7.259], [6.156, 7.103, -7.26], [9.227, 1.779, -7.259], [9.22, 7.101, -7.254], [7.695, 4.435, -7.256], [10.765, 4.447, -7.254], [6.152, 1.775, -7.253], [3.074, 1.78, -7.251], [4.616, 4.44, -7.254], [6.152, 1.776, -5.351], [7.692, 4.438, -5.353], [9.225, 7.102, -5.352], [9.228, 1.777, -5.354], [10.765, 4.442, -5.352], [12.302, 7.102, -5.355], [3.075, 1.778, -5.351], [4.615, 4.44, -5.352], [6.154, 7.103, -5.355], [7.691, 0.888, -4.73], [9.229, 3.552, -4.728], [10.764, 6.216, -4.728], [1.538, 0.888, -4.73], [3.076, 3.553, -4.728], [4.614, 6.216, -4.731], [4.613, 0.888, -4.729], [6.153, 3.552, -4.729], [7.689, 6.214, -4.728], [7.69, 0.888, -2.832], [9.227, 3.552, -2.832], [10.765, 6.215, -2.832], [1.538, 0.888, -2.832], [3.076, 3.552, -2.832], [4.614, 6.215, -2.832], [4.614, 0.888, -2.832], [6.152, 3.552, -2.832], [7.69, 6.215, -2.832], [0.0, 0.0, -2.209], [1.538, 2.664, -2.209], [3.076, 5.327, -2.209], [3.076, 0.0, -2.209], [4.614, 2.664, -2.209], [6.152, 5.327, -2.209], [6.152, 0.0, -2.209], [7.69, 2.664, -2.209], [9.227, 5.327, -2.209], [0.0, 0.0, -0.315], [1.538, 2.664, -0.315], [3.076, 5.327, -0.315], [3.076, 0.0, -0.315], [4.614, 2.664, -0.315], [6.152, 5.327, -0.315], [6.152, 0.0, -0.315], [7.69, 2.664, -0.315], [9.227, 5.327, -0.315], [7.69, 0.888, 0.315], [9.227, 3.552, 0.315], [10.765, 6.215, 0.315], [1.538, 0.888, 0.315], [3.076, 3.552, 0.315], [4.614, 6.215, 0.315], [4.614, 0.888, 0.315], [6.152, 3.552, 0.315], [7.69, 6.215, 0.315], [7.69, 0.888, 2.203], [9.227, 3.552, 2.203], [10.765, 6.215, 2.203], [1.538, 0.888, 2.203], [3.076, 3.552, 2.203], [4.614, 6.215, 2.203], [4.614, 0.888, 2.203], [6.152, 3.552, 2.203], [7.69, 6.215, 2.203], [6.152, 1.776, 2.826], [7.69, 4.44, 2.826], [9.227, 7.103, 2.826], [9.227, 1.776, 2.826], [10.765, 4.44, 2.826], [12.303, 7.103, 2.826], [3.076, 1.776, 2.826], [4.614, 4.44, 2.826], [6.152, 7.103, 2.826], [6.149, 1.774, 4.728], [7.688, 4.439, 4.726], [9.225, 7.103, 4.73], [9.224, 1.773, 4.725], [10.766, 4.44, 4.724], [12.302, 7.1, 4.728], [3.077, 1.775, 4.724], [4.618, 4.439, 4.721], [6.153, 7.1, 4.724], [7.686, 0.885, 5.353], [9.224, 3.551, 5.346], [10.761, 6.214, 5.358], [1.538, 0.883, 5.344], [3.083, 3.554, 5.338], [4.615, 6.212, 5.35], [4.61, 0.887, 5.361], [6.152, 3.55, 5.355], [7.69, 6.214, 5.362], [3.095, 3.56, 7.223], [1.539, 0.877, 7.234], [9.22, 3.55, 7.235], [4.614, 6.214, 7.244], [7.683, 0.882, 7.249], [6.153, 3.543, 7.253], [10.756, 6.212, 7.256], [7.69, 6.214, 7.264], [4.604, 0.89, 7.264], [1.554, 2.669, 7.784], [9.224, -0.003, 7.855], [12.3, 5.33, 7.858], [6.151, 5.32, 7.858], [7.692, 2.654, 7.87], [6.142, -0.003, 7.872], [9.223, 5.312, 7.887], [4.613, 2.668, 7.879], [3.064, -0.0, 7.891], [1.577, 2.682, 9.638], [6.157, 5.312, 9.759], [12.305, 5.331, 9.764], [9.226, 0.005, 9.764], [6.13, 0.002, 9.785], [7.693, 2.645, 9.794], [9.23, 5.29, 9.81], [3.052, 0.026, 9.826], [4.623, 2.669, 9.815], [4.627, 6.215, 10.337], [1.502, 0.948, 10.346], [9.268, 3.488, 10.35], [10.756, 6.21, 10.356], [3.077, 3.564, 10.35], [7.684, 6.212, 10.36], [6.173, 3.548, 10.369], [7.676, 0.861, 10.363], [4.603, 0.896, 10.373], [9.938, 2.175, 12.131], [4.648, 6.002, 12.526], [6.278, 3.516, 12.532], [4.502, 0.853, 12.52], [10.7, 6.33, 12.57], [2.884, 3.746, 12.564], [7.671, 6.146, 12.568], [7.795, 0.608, 12.568], [11.24, 4.054, 15.115], [4.19, 0.342, 15.107], [8.737, 0.253, 15.064], [6.52, 3.9, 15.168], [4.22, 2.853, 16.421], [6.486, 6.774, 15.697], [8.94, 2.871, 16.214], [11.061, 6.848, 16.027], [6.541, 1.404, 17.413], [8.737, 5.552, 17.139], [1.936, 1.329, 17.37], [4.197, 5.566, 17.182], [4.195, 2.1, 19.154], [6.466, 6.66, 18.607], [8.826, 2.143, 18.967], [11.072, 6.161, 18.808], [4.148, -0.569, 20.189], [6.568, 3.32, 20.386], [8.793, -0.536, 20.227], [11.091, 3.552, 20.172], [4.243, 2.083, 21.932], [6.479, 6.011, 21.368], [8.989, 2.061, 21.786], [11.118, 6.166, 21.602]]}}, {"contact_face": "(10-10)", "contact_strains_percent": [-5.0, -5.8], "area_angstrom2": 65.5, "formula": "C64Au23Si69Sn21", "electron_barrier_eV": 1.74, "hole_barrier_eV": 1.4, "interface_energy_J_per_m2": 1.66, "rough_electron_barrier_at_the_opposite_face_eV": 1.61, "k_mesh": [6, 2, 1], "largest_force_eV_per_angstrom": 0.068, "relaxation_settled": true, "thickest_mixed_layer_angstrom": 0.0, "contact_atoms": 44, "contact_atoms_over_3.6_angstrom_from_the_semiconductors": 28, "structure_from_the_learned_potential": {"lattice_angstrom": [[4.614, 2.664, 0.0], [-6.152, 10.655, 0.0], [1.322, -2.227, 36.801]], "species": ["Sn", "Sn", "Sn", "Au", "Au", "Au", "Au", "Sn", "Sn", "Au", "Au", "Si", "Si", "Si", "Si", "Si", "Si", "Si", "Si", "C", "C", "C", "C", "C", "C", "C", "C", "Si", "Si", "Si", "Si", "Si", "Si", "Si", "Si", "C", "C", "C", "C", "C", "C", "C", "C", "Si", "Si", "Si", "Si", "Si", "Si", "Si", "Si", "C", "C", "C", "C", "C", "C", "C", "C", "Si", "Si", "Si", "Si", "Si", "Si", "Si", "Si", "C", "C", "C", "C", "C", "C", "C", "C", "Si", "Si", "Si", "Si", "Si", "Si", "Si", "Si", "C", "C", "C", "C", "C", "C", "C", "C", "Si", "Si", "Si", "Si", "Si", "Si", "Si", "Si", "C", "C", "C", "C", "C", "C", "C", "C", "Si", "Si", "Si", "Si", "Si", "Si", "Si", "Si", "C", "C", "C", "C", "C", "C", "C", "C", "Si", "Si", "Si", "Si", "Si", "Si", "Si", "Si", "C", "C", "C", "C", "C", "C", "C", "C", "Si", "Si", "Si", "Si", "Si", "Au", "Au", "Sn", "Au", "Au", "Au", "Sn", "Sn", "Sn", "Sn", "Sn", "Sn", "Au", "Au", "Au", "Au", "Au", "Au", "Sn", "Sn", "Sn", "Sn", "Sn", "Sn", "Au", "Au", "Au", "Au", "Au", "Au", "Sn", "Sn", "Sn"], "cartesian_positions_angstrom": [[-3.706, 9.242, -15.054], [0.04, 1.906, -14.976], [-1.536, 6.014, -14.985], [-1.646, 8.051, -12.952], [-6.048, 10.618, -12.914], [0.08, 5.242, -12.885], [-1.567, 2.76, -12.882], [1.205, 7.889, -12.873], [1.852, 2.794, -12.858], [-3.045, 10.813, -12.864], [-0.046, 10.542, -12.841], [-1.55, 7.998, -10.464], [0.012, 5.319, -10.432], [-6.132, 10.657, -10.439], [-1.532, 2.681, -10.424], [-3.073, 10.675, -10.428], [-0.007, 10.648, -10.416], [1.53, 7.989, -10.308], [1.546, 2.67, -10.295], [-1.53, 6.222, -9.79], [-3.081, 8.886, -9.799], [3.102, 3.566, -9.762], [-0.001, 3.558, -9.748], [-1.534, 11.55, -9.774], [1.539, 6.206, -9.747], [-4.61, 11.54, -9.752], [-0.021, 8.878, -9.756], [-1.535, 6.223, -7.882], [-3.078, 8.884, -7.895], [-1.538, 11.548, -7.883], [3.087, 3.559, -7.868], [-0.001, 3.558, -7.861], [1.538, 6.212, -7.862], [-0.011, 8.882, -7.87], [-4.611, 11.541, -7.864], [-3.078, 7.108, -7.267], [-1.54, 4.447, -7.253], [-0.001, 7.106, -7.251], [-1.546, 9.773, -7.257], [-3.073, 12.436, -7.253], [1.542, 4.439, -7.245], [-4.614, 9.766, -7.255], [0.005, 1.781, -7.244], [-3.074, 12.432, -5.353], [0.003, 1.779, -5.349], [-1.541, 9.769, -5.357], [-4.612, 9.765, -5.356], [-0.001, 7.105, -5.353], [-3.076, 7.107, -5.361], [1.54, 4.44, -5.349], [-1.539, 4.445, -5.353], [-1.538, 11.544, -4.723], [1.539, 0.887, -4.723], [-0.0, 8.882, -4.726], [-3.075, 8.879, -4.724], [1.538, 6.217, -4.722], [-1.539, 6.219, -4.723], [3.078, 3.553, -4.721], [-0.001, 3.555, -4.721], [-1.538, 11.543, -2.832], [1.538, 0.888, -2.832], [0.0, 8.879, -2.832], [-3.076, 8.879, -2.832], [1.538, 6.215, -2.832], [-1.538, 6.215, -2.832], [3.076, 3.552, -2.832], [0.0, 3.552, -2.832], [0.0, 10.655, -2.209], [-3.076, 10.655, -2.209], [-3.076, 5.327, -2.209], [-1.538, 7.991, -2.209], [-1.538, 2.664, -2.209], [0.0, 5.327, -2.209], [0.0, 0.0, -2.209], [1.538, 2.664, -2.209], [0.0, 10.655, -0.315], [-3.076, 10.655, -0.315], [-3.076, 5.327, -0.315], [-1.538, 7.991, -0.315], [-1.538, 2.664, -0.315], [0.0, 5.327, -0.315], [0.0, 0.0, -0.315], [1.538, 2.664, -0.315], [-1.538, 11.543, 0.315], [1.538, 0.888, 0.315], [0.0, 8.879, 0.315], [-3.076, 8.879, 0.315], [1.538, 6.215, 0.315], [-1.538, 6.215, 0.315], [3.076, 3.552, 0.315], [0.0, 3.552, 0.315], [-1.538, 11.543, 2.203], [1.538, 0.888, 2.203], [0.0, 8.879, 2.203], [-3.076, 8.879, 2.203], [1.538, 6.215, 2.203], [-1.538, 6.215, 2.203], [3.076, 3.552, 2.203], [0.0, 3.552, 2.203], [-3.076, 12.431, 2.826], [0.0, 1.776, 2.826], [-1.538, 9.767, 2.826], [-4.614, 9.767, 2.826], [0.0, 7.103, 2.826], [-3.076, 7.103, 2.826], [1.538, 4.44, 2.826], [-1.538, 4.44, 2.826], [-3.078, 12.437, 4.734], [-0.006, 1.774, 4.746], [-1.534, 9.767, 4.714], [-4.619, 9.774, 4.719], [0.002, 7.104, 4.717], [-3.079, 7.1, 4.703], [1.539, 4.436, 4.732], [-1.538, 4.428, 4.719], [-1.538, 11.54, 5.352], [1.544, 0.892, 5.383], [0.006, 8.882, 5.352], [-3.082, 8.88, 5.31], [1.534, 6.214, 5.356], [-1.543, 6.207, 5.313], [3.065, 3.548, 5.394], [0.005, 3.552, 5.376], [-3.067, 8.861, 7.18], [-1.554, 6.222, 7.185], [-1.534, 11.539, 7.244], [1.54, 6.208, 7.256], [-0.004, 8.868, 7.258], [-4.61, 11.53, 7.288], [-0.022, 3.552, 7.284], [3.068, 3.557, 7.329], [-1.544, 7.982, 7.732], [-1.548, 2.67, 7.846], [-1.54, 13.3, 7.846], [-4.599, 7.99, 7.846], [-0.024, 5.356, 7.854], [-3.076, 5.328, 7.859], [-3.049, 10.615, 7.873], [1.517, 2.653, 7.974], [-0.383, 5.662, 9.679], [-2.888, 10.137, 9.709], [-4.467, 8.28, 9.703], [-2.781, 5.224, 9.727], [1.198, 2.566, 9.877], [-1.678, 7.886, 9.94], [-1.362, 3.095, 10.057], [-5.972, 10.667, 10.049], [0.546, 9.193, 11.314], [0.888, 4.544, 11.361], [-3.282, 11.888, 11.346], [0.401, 6.858, 12.762], [-1.146, 10.748, 12.841], [2.852, 3.489, 12.963], [-2.49, 7.128, 13.619], [-0.369, 3.543, 13.748], [-4.495, 10.76, 13.696], [-0.287, 5.871, 15.55], [-2.294, 9.569, 15.059], [1.746, 2.502, 15.414], [-2.654, 4.678, 15.033], [-4.57, 8.234, 15.553], [-0.442, 1.02, 15.521], [1.995, 4.936, 16.851], [-0.172, 8.401, 16.731], [-2.287, 11.873, 16.845], [-1.729, 5.126, 17.829], [-3.236, 9.002, 17.866], [0.688, 1.779, 18.052], [-1.165, 7.48, 19.238], [-3.325, 11.346, 19.751], [0.592, 4.417, 19.151], [-3.794, 6.642, 19.309], [-5.565, 9.814, 19.137], [-1.546, 2.709, 19.682], [0.855, 6.751, 21.113], [-1.166, 10.02, 21.195], [2.901, 3.063, 21.261]]}, "structure_relaxed_in_r2scan": {"lattice_angstrom": [[4.614, 2.664, 0.0], [-6.152, 10.655, 0.0], [1.342, -2.313, 36.77]], "species": ["Sn", "Sn", "Sn", "Au", "Au", "Au", "Au", "Sn", "Sn", "Au", "Au", "Si", "Si", "Si", "Si", "Si", "Si", "Si", "Si", "C", "C", "C", "C", "C", "C", "C", "C", "Si", "Si", "Si", "Si", "Si", "Si", "Si", "Si", "C", "C", "C", "C", "C", "C", "C", "C", "Si", "Si", "Si", "Si", "Si", "Si", "Si", "Si", "C", "C", "C", "C", "C", "C", "C", "C", "Si", "Si", "Si", "Si", "Si", "Si", "Si", "Si", "C", "C", "C", "C", "C", "C", "C", "C", "Si", "Si", "Si", "Si", "Si", "Si", "Si", "Si", "C", "C", "C", "C", "C", "C", "C", "C", "Si", "Si", "Si", "Si", "Si", "Si", "Si", "Si", "C", "C", "C", "C", "C", "C", "C", "C", "Si", "Si", "Si", "Si", "Si", "Si", "Si", "Si", "C", "C", "C", "C", "C", "C", "C", "C", "Si", "Si", "Si", "Si", "Si", "Si", "Si", "Si", "C", "C", "C", "C", "C", "C", "C", "C", "Si", "Si", "Si", "Si", "Si", "Au", "Au", "Sn", "Au", "Au", "Au", "Sn", "Sn", "Sn", "Sn", "Sn", "Sn", "Au", "Au", "Au", "Au", "Au", "Au", "Sn", "Sn", "Sn", "Sn", "Sn", "Sn", "Au", "Au", "Au", "Au", "Au", "Au", "Sn", "Sn", "Sn"], "cartesian_positions_angstrom": [[-3.787, 9.262, -15.037], [0.116, 2.004, -14.922], [-1.576, 6.01, -14.928], [-1.708, 8.064, -12.892], [-5.983, 10.577, -12.883], [0.076, 5.188, -12.871], [-1.564, 2.792, -12.852], [1.113, 7.856, -12.884], [1.972, 2.798, -12.857], [-3.046, 10.781, -12.827], [-0.056, 10.531, -12.806], [-1.555, 7.994, -10.442], [0.007, 5.312, -10.43], [-6.132, 10.659, -10.428], [-1.533, 2.676, -10.415], [-3.07, 10.672, -10.407], [-0.009, 10.645, -10.402], [1.522, 7.981, -10.328], [1.55, 2.665, -10.315], [-1.536, 6.215, -9.796], [-3.084, 8.887, -9.79], [3.1, 3.563, -9.762], [0.003, 3.552, -9.757], [-1.533, 11.55, -9.769], [1.536, 6.202, -9.754], [-4.606, 11.541, -9.754], [-0.02, 8.875, -9.756], [-1.536, 6.218, -7.886], [-3.077, 8.883, -7.886], [-1.536, 11.547, -7.876], [3.089, 3.558, -7.869], [0.001, 3.555, -7.866], [1.537, 6.209, -7.868], [-0.01, 8.879, -7.871], [-4.61, 11.541, -7.864], [-3.077, 7.104, -7.262], [-1.539, 4.443, -7.252], [-0.002, 7.102, -7.25], [-1.543, 9.77, -7.251], [-3.071, 12.434, -7.249], [1.544, 4.438, -7.245], [-4.612, 9.766, -7.248], [0.007, 1.78, -7.24], [-3.073, 12.432, -5.352], [0.002, 1.778, -5.348], [-1.54, 9.768, -5.354], [-4.612, 9.766, -5.353], [-0.002, 7.103, -5.354], [-3.076, 7.104, -5.359], [1.539, 4.439, -5.351], [-1.538, 4.441, -5.354], [-1.536, 11.543, -4.722], [1.54, 0.888, -4.722], [-0.0, 8.88, -4.725], [-3.076, 8.879, -4.723], [1.537, 6.216, -4.723], [-1.54, 6.216, -4.724], [3.077, 3.553, -4.72], [-0.0, 3.554, -4.721], [-1.538, 11.543, -2.832], [1.538, 0.888, -2.832], [0.0, 8.879, -2.832], [-3.076, 8.879, -2.832], [1.538, 6.215, -2.832], [-1.538, 6.215, -2.832], [3.076, 3.552, -2.832], [0.0, 3.552, -2.832], [0.0, 10.655, -2.209], [-3.076, 10.655, -2.209], [-3.076, 5.327, -2.209], [-1.538, 7.991, -2.209], [-1.538, 2.664, -2.209], [0.0, 5.327, -2.209], [0.0, 0.0, -2.209], [1.538, 2.664, -2.209], [0.0, 10.655, -0.315], [-3.076, 10.655, -0.315], [-3.076, 5.327, -0.315], [-1.538, 7.991, -0.315], [-1.538, 2.664, -0.315], [0.0, 5.327, -0.315], [0.0, 0.0, -0.315], [1.538, 2.664, -0.315], [-1.538, 11.543, 0.315], [1.538, 0.888, 0.315], [0.0, 8.879, 0.315], [-3.076, 8.879, 0.315], [1.538, 6.215, 0.315], [-1.538, 6.215, 0.315], [3.076, 3.552, 0.315], [0.0, 3.552, 0.315], [-1.538, 11.543, 2.203], [1.538, 0.888, 2.203], [0.0, 8.879, 2.203], [-3.076, 8.879, 2.203], [1.538, 6.215, 2.203], [-1.538, 6.215, 2.203], [3.076, 3.552, 2.203], [0.0, 3.552, 2.203], [-3.076, 12.431, 2.826], [0.0, 1.776, 2.826], [-1.538, 9.767, 2.826], [-4.614, 9.767, 2.826], [0.0, 7.103, 2.826], [-3.076, 7.103, 2.826], [1.538, 4.44, 2.826], [-1.538, 4.44, 2.826], [-3.08, 12.438, 4.733], [-0.007, 1.778, 4.745], [-1.533, 9.771, 4.714], [-4.622, 9.776, 4.717], [0.003, 7.107, 4.716], [-3.08, 7.103, 4.703], [1.541, 4.44, 4.732], [-1.538, 4.432, 4.718], [-1.54, 11.543, 5.352], [1.541, 0.894, 5.377], [0.005, 8.884, 5.351], [-3.081, 8.883, 5.308], [1.534, 6.219, 5.354], [-1.543, 6.213, 5.313], [3.065, 3.55, 5.393], [0.005, 3.56, 5.37], [-3.068, 8.876, 7.169], [-1.55, 6.228, 7.178], [-1.537, 11.545, 7.243], [1.537, 6.22, 7.252], [0.002, 8.882, 7.257], [-4.62, 11.537, 7.281], [-0.02, 3.56, 7.273], [3.066, 3.558, 7.327], [-1.544, 7.995, 7.738], [-1.55, 2.678, 7.839], [-1.541, 13.305, 7.85], [-4.595, 8.002, 7.841], [-0.025, 5.366, 7.85], [-3.071, 5.338, 7.862], [-3.058, 10.623, 7.865], [1.509, 2.661, 7.967], [-0.385, 5.628, 9.679], [-2.907, 10.169, 9.7], [-4.459, 8.276, 9.692], [-2.772, 5.266, 9.728], [1.171, 2.588, 9.855], [-1.688, 7.9, 9.913], [-1.376, 3.081, 10.018], [-5.974, 10.672, 10.064], [0.53, 9.208, 11.321], [0.908, 4.55, 11.36], [-3.318, 11.896, 11.347], [0.376, 6.874, 12.747], [-1.151, 10.771, 12.85], [2.851, 3.492, 12.968], [-2.488, 7.136, 13.636], [-0.394, 3.524, 13.717], [-4.504, 10.761, 13.689], [-0.283, 5.808, 15.578], [-2.315, 9.613, 15.034], [1.726, 2.513, 15.402], [-2.672, 4.654, 14.972], [-4.524, 8.177, 15.622], [-0.444, 0.992, 15.533], [2.028, 4.949, 16.873], [-0.208, 8.343, 16.71], [-2.286, 11.847, 16.86], [-1.71, 5.108, 17.839], [-3.2, 9.002, 17.892], [0.687, 1.774, 18.045], [-1.152, 7.483, 19.284], [-3.302, 11.344, 19.689], [0.61, 4.365, 19.171], [-3.749, 6.588, 19.222], [-5.548, 9.835, 19.162], [-1.536, 2.675, 19.664], [0.857, 6.658, 21.111], [-1.112, 10.035, 21.125], [2.94, 3.035, 21.23]]}}], "notes_on_the_results": {"notes": ["at hole barriers under 0.48 eV the Fermi level is inside r²SCAN's own valence band, whose holes may hold the barrier up", "the search could add or remove atoms at the chemical potentials given, as if from a reservoir, and the interface energy includes what that gained; had the two crystals been their only source, with pure elements left over, the same cells would give 1.79 J/m², or less if those elements reacted in turn"]}, "run_times": ["structure search with the learned potential PET-MAD, 4 runs (128 to 207 atoms): 631 to 1,147 s each on 16 vCPUs (AMD EPYC).", "r²SCAN relaxation in our DFT code, 4 runs (128 to 207 atoms): 109 to 404 s each on 16 vCPUs (AMD EPYC).", "r²SCAN single point in our DFT code (168 atoms): 812 s on 16 vCPUs (Intel Xeon).", "r²SCAN single point in our DFT code, 3 runs (128 to 207 atoms): 157 to 231 s each on 16 vCPUs (AMD EPYC)."]}